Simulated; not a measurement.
{"formula": "PuTc4As2", "space_group": "Cmmm", "property": "electric field gradients and quadrupole couplings", "method": {"name": "r²SCAN", "program": "dft", "known_error": "In our tests on 74 crystals, none a known magnet or with a U, 83 quadrupole couplings lay typically 10% from the measured ones, but small ones can be far off, and in four salts with nearly degenerate d orbitals Fe's Mössbauer splittings were mostly 1.6 to 3 times too large."}, "notes": ["The gradients are for atoms at rest. Vzz is the tensor's principal value of largest size. A coupling is the size of eQVzz/h, for the isotope's tabulated quadrupole moment Q (Stone, IAEA, INDC(NDS)-0833, 2021). A site's number counts its element's sites in the structure's order.", "Spin–orbit coupling is left out, which can move the gradients at and beside Pu. In our tests it moved some heavy elements' by next to nothing, and Bi's in Bi₂Se₃ by over half.", "The gradients are those of the magnetic state, whose order, uneven filling of the orbitals or slight distortion can give a site a gradient or an asymmetry that the structure's symmetry forbids. Where it makes a site's atoms differ, the largest is given. An NQR line leaves out the hyperfine field of that order, which would split it.", "The remaining notes are on the crystal's structure and ground state.", "A partly filled 5f shell has several states in r²SCAN, and a calculation can end in one that is up to 0.1 eV per atom above the lowest, with another gap and another ranking of the magnetic orders. In our tests, r²SCAN's volumes for metals with moments on plutonium ran from 6% too small to 10% too large.", "The ground state's moments on plutonium are the spins alone, without the orbital moments that spin–orbit coupling brings. The real moments on plutonium, and their order, may be quite different, and in many such metals they vanish.", "DFT can miss strong correlation in the 5f bands of plutonium, so the real states at the Fermi level may be quite different.", "r²SCAN can give a metal moments that are too large, or that the real one lacks, and can choose the wrong order."], "caution": "Some of these results are doubtful; see the notes after them.", "structure": {"cell": {"a": 4.119, "b": 14.286, "c": 4.044}, "sites": [["Pu", "2a", 0, 0, 0], ["Tc", "4i", 0, 0.3022, 0], ["Tc", "4j", 0, 0.1894, 0.5], ["As", "4j", 0, 0.4096, 0.5]], "relaxed_in": "r²SCAN", "starting_structure": "a calculated one from the Alexandria database"}, "values": {"sites": {"Pu": {"Vzz_1e21_V_per_m2": null}, "Tc1": {"Vzz_1e21_V_per_m2": 2.75, "asymmetry": 0.23, "isotope": "99Tc", "quadrupole_coupling_size_MHz": 8.59, "highest_NQR_line_MHz": 1.42}, "Tc2": {"Vzz_1e21_V_per_m2": -3.75, "asymmetry": 0.71, "isotope": "99Tc", "quadrupole_coupling_size_MHz": 11.7, "highest_NQR_line_MHz": 1.87}, "As": {"Vzz_1e21_V_per_m2": 14.0, "asymmetry": 0.16, "Vzz_axis": "along b (towards a neighbouring As)", "isotope": "75As", "quadrupole_coupling_size_MHz": 106, "highest_NQR_line_MHz": 53.0}}}, "ground_state": {"method": "r²SCAN", "program": "dft", "energy_above_hull_meV_per_atom": 0, "magnetic_order": "antiferromagnetic"}, "notes_on_the_results": {"notes": ["In 10²¹ V/m², Vzz comes out as +7.31 (asymmetry 0.83) at Pu. That isn't given as a value, since the f shell may be partly filled, and this calculation can't be relied on for which of its orbitals are filled.", "By Löwdin's projections, As's p orbital along the axis of Vzz holds 1.04 electrons, and the two across it 1.25 each on average. These counts move charge from anions to cations, so they compare only between sites with like neighbours, and to about 0.03 electron. In our tests such counts followed large changes of a gradient, but not always those of about 10%.", "At Tc1 and Tc2, a coarser mesh of k-points may change the gradient by up to a quarter, or by 0.04 × 10²¹ V/m² where it is small.", "Where the asymmetry is near 1, Vzz's sign and axis say little."]}, "run_times": {"this_property": ["r²SCAN single point with electric field gradients, with its SCF unconverged, 3 runs (14 atoms, spin-polarised): from 12 min (400 k-points) to 45 min (845 k-points) on 16 vCPUs (Intel Xeon), summing to 75 min.", "r²SCAN single point with electric field gradients (14 atoms, 845 k-points, spin-polarised): 17 min on 32 vCPUs (Intel Xeon).", "r²SCAN single point with electric field gradients (14 atoms, 400 k-points, spin-polarised): 1.8 min on 16 vCPUs (AMD EPYC).", "r²SCAN single point, with its SCF unconverged (14 atoms, 400 k-points, spin-polarised): 13 min on 16 vCPUs (Intel Xeon).", "r²SCAN single point (14 atoms, 400 k-points, spin-polarised): 7.8 min on 32 vCPUs (Intel Xeon).", "Together these used 37 vCPU-hours."]}}